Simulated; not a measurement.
{"formula": "PuTiO5", "space_group": "C2/m", "property": "relaxed structure and formation energy", "method": {"name": "r²SCAN+U (U = 1 eV on Pu and 1.4 eV on Ti)", "program": "dft", "known_error": "On 18 oxides and halides of Np and Pu in our tests, each left out of the fit of its elements' energies, it missed measured formation enthalpies by 0.04 eV per atom on average, but, partly against estimated enthalpies, it put some halides 0.05 to 0.27 too low."}, "notes": ["A learned potential took the relaxation's first steps, and DFT finished it. No distortion of lower symmetry was looked for, except any that an order of spins or orbitals brings, so the crystal may be unstable against one.", "The values with spin–orbit coupling rest on a further run, with no atom moved and the spins started along c. All the others leave it out.", "The hull is built from a list of measured and predicted phases of these elements, in the same method. Most of those were relaxed by a learned potential and then loosely by DFT, which in a few left the potential's cell as it was.", "The energies of the metals with a U, and of O₂, F₂ and Cl₂, each have a shift that is fitted to measured formation enthalpies.", "The density takes Pu's mass number as 244.", "A label such as O1 counts that element's sites, in the structure's order.", "The formation energy is relative to Pu's fitted energy, Ti's fitted energy and O₂'s fitted energy.", "Our list of phases has no other structure of this formula, so none was compared.", "The moments on plutonium are the spins alone, without the orbital moment, which opposes the spin and is usually as large or larger. The real moments on plutonium, and their order, may be quite different, or they may vanish.", "Plutonium has no stable isotope, so this crystal is radioactive.", "Its gap is called direct or indirect in the zone of the magnetic cell, which is twice as large as the crystal's primitive cell and folds its bands.", "The formation energy isn't corrected for spin–orbit coupling.", "In our tests on NpO₂ and PuO₂, the gap in r²SCAN+U was 0.9 to 1.4 eV too narrow (against the measured gaps in McCleskey et al., J. Appl. Phys. 113, 013515, 2013).", "r²SCAN+U can choose the wrong magnetic order, or give one to a crystal that really has none."], "caution": "Some of these results are doubtful; see the notes after them.", "values": {"formation_energy_eV_per_atom": -2.816, "energy_above_hull_meV_per_atom": 147, "band_gap_eV": 1.41, "gap_is_direct": false, "least_direct_gap_eV": 1.45, "density_g_per_cm3": 6.85, "volume_Å3_per_atom": 12.88, "magnetic_order": "antiferromagnetic", "kind_of_order_is_decided_in_this_method": true, "net_moment_μB_per_formula_unit": 0.0, "band_gap_with_spin_orbit_eV": 1.39, "dimensions_of_bonding": 3, "is_polar": false, "nearest_neighbours_Å": {"Pu–O": 1.82, "Ti–O": 1.86}, "neighbours": {"Pu": "6 O (2 at 1.82 and 4 at 2.26 Å, the nearest two 180° apart)", "Ti": "6 O (2 at 1.86, 2 at 1.92 and 2 at 2.10 Å) [TiO₆ octahedron, uneven bonds]", "O1": "2 Ti at 1.86 Å (180° apart)", "O2": "1 Pu at 1.82 Å and 1 Ti at 2.10 Å", "O3": "1 Ti at 1.92 Å and 2 Pu at 2.26 Å"}, "shortest_distances_of_other_pairs_Å": {"Pu–Ti": 3.65, "Pu–Pu": 3.72, "Ti–Ti": 3.72}, "lowest_mixture_of_other_formulas": [{"formula": "PuO2", "space_group": "Fm-3m", "share_of_atoms": 0.429, "formation_energy_eV_per_atom": -3.613, "structure_is_from": "the Materials Project"}, {"formula": "TiO2", "space_group": "I4_1/amd", "share_of_atoms": 0.429, "formation_energy_eV_per_atom": -3.301, "structure_is_from": "the Materials Project"}, {"formula": "O2", "share_of_atoms": 0.143}], "energy_above_that_mixture_meV_per_atom": 147}, "structure": {"cell": {"a": 9.949, "b": 3.717, "c": 6.291, "beta": 129.17}, "sites": [["Pu", "2a", 0, 0, 0], ["Ti", "2d", 0, 0.5, 0.5], ["O", "2c", 0, 0, 0.5], ["O", "4i", 0.2314, 0, 0.2853], ["O", "4i", 0.4619, 0, 0.1597]], "relaxed_in": "r²SCAN+U (U = 1 eV on Pu and 1.4 eV on Ti)", "before_relaxation": {"source": "a calculated one from the Alexandria database", "space_group": "Immm", "cell": {"a": 3.71, "b": 6.467, "c": 7.915}, "sites": [["Pu", "2a", 0, 0, 0], ["Ti", "2c", 0.5, 0.5, 0], ["O", "2d", 0.5, 0, 0.5], ["O", "4h", 0, 0.3019, 0.5], ["O", "4i", 0, 0, 0.2347]]}}, "notes_on_the_results": {"notes": ["The crystal's relaxation began in space group Immm with 7 atoms in the primitive cell, and didn't keep that symmetry.", "Through its 6 O, Pu shares edges with 2 Pu, and corners with 6 Ti. Through its 6 O, Ti shares corners with 6 Pu and 2 Ti (Ti–O–Ti 180°).", "The TiO₂ in the mixture lies 8 meV per atom below its usual form, which is in space group P4_2/mnm (COD 9001681).", "Occupations of the f and d shells' natural orbitals, out of 1 for each spin, with U = 1 eV on Pu and 1.4 eV on Ti: Pu, majority 0.99, 0.98, 0.60, 0.36, 0.34, 0.18, 0.15 and minority 0.48, 0.24, 0.23, 0.16, 0.08, 0.05, 0.01; Ti, 0.32, 0.24, 0.19, 0.18, 0.15 in both spins. These 5f orbitals are found without spin–orbit coupling, which would mix them, so the real states are combinations of them.", "The electrons with a U may settle in several states, and this is the lowest that a search found in this cell. The orbitals with a U have less symmetry than the starting structure, and the atoms were free to follow. An order of f orbitals can distort a crystal far more here than it really does."]}, "run_times": {"relaxation_and_ground_state": ["The learned potential PET-OMat, first guess at the structure, which DFT may not use (7 atoms): 8 s on 4 vCPUs (AMD EPYC).", "r²SCAN+U single point, 30 runs: from 12 s (7 atoms, 72 k-points, light settings) to 93 s (28 atoms, 20 k-points, spin-polarised, light settings) on 4 vCPUs (Intel Xeon), summing to 20 min.", "r²SCAN+U single point, 3 runs (spin-polarised): from 28 s to 49 s (both of those: 28 atoms, 32 k-points, light settings) on 16 vCPUs (Intel Xeon), summing to 1.9 min.", "r²SCAN+U search for the lowest filling of the orbitals, 3 runs (spin-polarised, light settings): from 13 s (7 atoms, 36 k-points) to 47 s (7 atoms, 32 k-points) on 4 vCPUs (Intel Xeon), summing to 77 s.", "r²SCAN+U relaxation, 2 runs (7 atoms, 96 k-points, spin-polarised): 45 s (2 steps) and 4.3 min (13 steps) on 4 vCPUs (Intel Xeon).", "r²SCAN+U single point with band energies, 3 runs (14 atoms, 200 k-points, spin-polarised): from 35 s (bands at 30 k-points) to 60 s (bands at 114 k-points) on 16 vCPUs (Intel Xeon), summing to 2.2 min.", "r²SCAN+U single point with band energies (14 atoms, 36 k-points, bands at 13 k-points, spin-polarised): 37 s on 4 vCPUs (Intel Xeon).", "r²SCAN+U+SOC single point with band energies (14 atoms, 36 k-points, bands at 13 k-points): 96 s on 16 vCPUs (Intel Xeon).", "Together these used 3.3 vCPU-hours."]}}